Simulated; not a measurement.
{"material": "amorphous SiO₂/largely crystalline HfO₂ with an oxide layer of 75% V and 25% Sr", "family": "dipole layers between amorphous silica and largely crystalline hafnia", "design": {"dopant": "V", "codopant": "Sr", "share": 25}, "added_cations_1e14_per_cm2": {"Sr": 1.81, "V": 5.44}, "method": "Learned potentials made this structure. NEP89 quenched the two films, and PET-MAD relaxed them, and then, with every mass set to 25 u, melted the middle of the stack at 5000 K, held it at 3200 K for 4.5 ps, cooled it to 1400 K in 9 ps and then to 100 K, and relaxed it. r²SCAN at 500 eV (PAW, Γ point, dipole correction) then relaxed it for up to 12 steps, towards 0.12 eV/Å. Atoms tagged 0 stayed where the potentials put them, and those tagged 2 moved as one body. The undoped stacks' and crystalline oxides' values were calculated beforehand in the DFT code, with the same PAW files. A threshold shift is the vacuum step of a blank, which is the same stack with a layer of HfO₂, less this stack's.", "check_against_measurements": "This method missed its check: for six elements, differences between mean shifts were 0.32 V off, where 0.25 was allowed and predicting no change gives 0.44. That supports a large change's direction, and not its size. The other quantities are unchecked. Measured with Sr alone, in other stacks: the most negative of five caps of unknown dose (Kirsch et al., Applied Physics Letters, 2008), whose shifts were 0.25 to 0.6 V in size (Sivasubramani et al., VLSI Symposium 2007). No measured shift was compared for V.", "limits": "There is no silicon channel, gate metal or fixed charge, and the layer was put at the interface by hand. The potentials have no explicit long-range electrostatics. PET-MAD's energies favour large dipoles more than r²SCAN's do, so it probably exaggerates differences between layers. The slab's free faces can set its gap. The melt's height is fixed by an assumed volume for each oxide, which the added thickness mostly repeats.", "note": "This is one small glass. Its step scatters from glass to glass by 0.6 to 1.2 V, depending on the layer, so only the mean of many is a prediction. A state's shares are as the DFT code divides it among the atoms, and another division would give other shares.", "zero_of_the_shifts": "The blank only adds HfO₂ to HfO₂, which should shift nothing, yet its vacuum step lies 0.26 ± 0.05 V from that of the stack with no layer, for an unknown cause. So the zero of these shifts is unsure by about that much, and those from the blank were mostly more negative than the measured ones.", "threshold_shift_of_all_cells_V": {"mean": -0.378, "standard_error": 0.071, "cells": 126, "mean_from_the_stack_with_no_layer": -0.111}, "r2SCAN": {"vacuum_step_hafnia_less_silica_eV": -0.68, "slab_gap_eV": 1.476, "highest_filled_state_shares": {"O": 0.96, "Si": 0.0, "Hf": 0.04, "Sr": 0.0, "V": 0.0}, "lowest_empty_state_shares": {"O": 0.22, "Si": 0.0, "Hf": 0.01, "Sr": 0.0, "V": 0.76}, "threshold_shift_V": -0.879, "largest_force_left_eV_per_angstrom": 0.083, "dopants": {"Sr": {"effective_coordination_number": 6.77, "oxygen_bond_angstrom": 2.652, "share_of_its_oxygens_on_Si": 0.31, "share_of_its_oxygens_on_Hf": 0.38}, "V": {"effective_coordination_number": 3.99, "oxygen_bond_angstrom": 1.735, "share_of_its_oxygens_on_Si": 0.13, "share_of_its_oxygens_on_Hf": 0.65}}, "Si_O_Si_bridges": 45, "oxygens_on_one_Si": 6, "O_O_bonds": 0}, "structure_from_the_learned_potentials": {"cell_angstrom": [10.5, 10.5, 30.0], "elements": "O O Si O O O O Si Si O O Si O O O Si O O Si Si Si O O Si O O O Si O O Si Si O O O O O Si Si O O O Si Si O O Si O O Si O O O O O O O O O Si O Si Si O O O O Si Si O O Si O Hf O Hf O Hf Hf O O Hf Hf O O O O Hf O O O O O O O Hf O Hf O Hf O Hf O O Hf O O Hf O O O Hf O Hf O O O O O Hf O O O Hf O O O O Hf Hf O Hf Hf Hf O O O Hf O O O O O Hf O O O Sr O O V O O O V V O O Sr O O O O V V O O V O", "tags": "0111010001010011100100100000110011000100101011101110101000011010111101111122111211212222112221121111121221112222222211111211121212211212222112221111111111111111111111111", "positions_angstrom": [[2.293, 9.936, 7.352], [7.712, 0.665, 10.284], [5.995, 7.786, 12.529], [3.816, 2.966, 10.681], [10.026, 10.475, 7.557], [9.425, 6.064, 11.993], [7.614, 9.796, 6.249], [3.198, 8.731, 6.758], [0.568, 2.601, 8.825], [4.186, 1.17, 12.71], [9.346, 1.275, 5.46], [4.625, 10.29, 11.969], [1.461, 1.271, 8.833], [9.196, 4.045, 5.592], [5.931, 3.035, 12.302], [6.747, 6.248, 9.911], [2.766, 9.125, 14.462], [6.15, 9.936, 8.404], [1.002, 10.329, 8.252], [7.227, 3.912, 11.977], [3.392, 6.002, 7.634], [3.493, 7.612, 7.911], [7.594, 4.854, 13.265], [0.441, 7.893, 5.958], [5.853, 1.203, 6.443], [0.282, 7.858, 7.599], [1.754, 5.787, 7.701], [6.083, 5.442, 6.9], [8.202, 6.941, 9.781], [5.034, 0.259, 10.5], [0.398, 6.431, 8.41], [9.341, 2.633, 6.381], [6.937, 4.79, 10.625], [2.78, 5.239, 11.229], [2.081, 8.043, 5.686], [0.166, 2.857, 7.283], [4.703, 9.292, 6.276], [3.005, 4.2, 9.981], [6.062, 10.117, 6.788], [10.09, 9.16, 5.376], [2.244, 7.066, 13.098], [6.029, 2.026, 8.903], [2.365, 8.686, 12.983], [9.2, 10.286, 6.152], [0.845, 9.551, 9.714], [1.518, 3.741, 9.473], [0.134, 9.716, 11.149], [9.614, 5.577, 7.814], [9.977, 0.654, 11.499], [4.356, 2.723, 12.212], [9.688, 2.441, 9.63], [6.267, 6.156, 8.343], [3.61, 3.747, 13.204], [4.55, 5.86, 6.433], [0.94, 9.351, 12.524], [10.116, 6.56, 5.446], [7.469, 5.895, 6.126], [5.995, 3.833, 6.904], [8.076, 2.392, 7.361], [6.266, 0.572, 9.554], [5.895, 9.432, 12.54], [9.087, 5.544, 6.237], [8.904, 1.655, 10.787], [3.85, 4.76, 8.604], [9.445, 8.615, 11.248], [5.221, 6.6, 16.512], [5.889, 7.157, 10.992], [9.461, 7.069, 10.76], [6.465, 2.39, 7.386], [8.396, 2.812, 11.777], [0.329, 6.672, 9.972], [8.522, 6.196, 13.346], [6.202, 4.446, 20.947], [5.464, 6.977, 18.476], [4.552, 0.445, 22.614], [8.044, 1.706, 24.193], [8.882, 9.658, 18.737], [10.027, 3.007, 19.049], [8.091, 0.197, 20.397], [6.29, 2.858, 24.622], [2.672, 4.472, 20.915], [4.762, 4.596, 16.418], [9.79, 4.292, 23.091], [3.706, 6.419, 19.266], [4.551, 5.694, 22.609], [9.797, 0.416, 24.567], [1.04, 0.45, 22.61], [4.546, 6.954, 24.19], [0.209, 10.496, 15.906], [5.085, 9.306, 16.026], [9.799, 8.107, 24.62], [8.047, 8.422, 22.807], [4.548, 8.421, 22.802], [6.283, 9.974, 20.909], [9.824, 4.286, 20.932], [4.544, 1.706, 24.193], [4.405, 2.533, 15.917], [4.413, 4.132, 19.944], [9.84, 9.853, 21.009], [3.876, 7.646, 15.307], [9.825, 1.332, 17.693], [1.041, 1.707, 24.192], [8.637, 1.968, 20.12], [1.04, 3.174, 22.8], [1.043, 6.957, 24.187], [2.907, 9.937, 20.68], [3.314, 5.545, 15.137], [1.097, 0.238, 20.531], [6.3, 0.416, 24.565], [4.543, 3.168, 22.798], [2.793, 5.665, 24.552], [9.796, 9.544, 23.094], [8.039, 5.7, 22.61], [2.792, 4.287, 23.088], [8.041, 3.173, 22.802], [1.035, 5.698, 22.607], [0.649, 4.674, 18.652], [1.036, 2.013, 19.851], [5.507, 4.867, 18.327], [8.689, 7.61, 18.472], [4.557, 8.83, 18.86], [2.794, 8.104, 24.618], [6.945, 8.27, 17.598], [4.724, 0.248, 19.84], [6.264, 0.362, 18.364], [6.294, 5.665, 24.566], [7.087, 6.842, 19.652], [6.294, 8.106, 24.624], [0.993, 5.6, 20.392], [6.299, 9.54, 23.096], [8.052, 0.449, 22.611], [2.67, 8.137, 18.798], [8.004, 5.262, 20.542], [6.292, 4.291, 23.093], [9.512, 6.59, 19.944], [9.791, 2.858, 24.62], [2.794, 0.415, 24.56], [8.045, 6.954, 24.194], [2.793, 2.856, 24.618], [9.44, 6.63, 14.56], [8.576, 6.07, 17.081], [1.046, 8.424, 22.796], [9.79, 5.666, 24.562], [2.797, 9.54, 23.093], [1.181, 4.714, 13.541], [4.626, 2.199, 20.03], [4.943, 7.223, 13.589], [0.765, 5.785, 16.05], [1.154, 9.845, 18.564], [7.697, 10.235, 15.95], [10.28, 9.944, 17.54], [9.71, 1.925, 14.545], [3.353, 3.726, 17.863], [1.594, 2.365, 16.079], [10.426, 1.834, 15.961], [3.167, 2.221, 17.002], [6.778, 4.132, 16.099], [8.126, 4.1, 18.752], [9.195, 9.186, 14.261], [10.064, 8.299, 17.037], [1.389, 7.481, 20.092], [7.521, 7.509, 13.095], [3.437, 0.908, 17.983], [6.423, 9.82, 16.93], [8.152, 4.44, 17.045], [2.495, 7.585, 16.911], [3.399, 9.242, 11.863], [2.605, 5.255, 13.086], [9.609, 3.573, 16.634]]}, "structure_after_r2SCAN": {"cell_angstrom": [10.5, 10.5, 30.0], "elements": "O O Si O O O O Si Si O O Si O O O Si O O Si Si Si O O Si O O O Si O O Si Si O O O O O Si Si O O O Si Si O O Si O O Si O O O O O O O O O Si O Si Si O O O O Si Si O O Si O Hf O Hf O Hf Hf O O Hf Hf O O O O Hf O O O O O O O Hf O Hf O Hf O Hf O O Hf O O Hf O O O Hf O Hf O O O O O Hf O O O Hf O O O O Hf Hf O Hf Hf Hf O O O Hf O O O O O Hf O O O Sr O O V O O O V V O O Sr O O O O V V O O V O", "tags": "0111010001010011100100100000110011000100101011101110101000011010111101111122111211212222112221121111121221112222222211111211121212211212222112221111111111111111111111111", "positions_angstrom": [[2.293, 9.936, 7.352], [7.729, 0.616, 10.239], [5.894, 7.64, 12.467], [3.734, 2.884, 10.598], [10.026, 10.475, 7.557], [9.333, 5.931, 11.906], [7.614, 9.796, 6.249], [3.198, 8.731, 6.758], [0.568, 2.601, 8.825], [4.063, 1.042, 12.629], [9.346, 1.275, 5.46], [4.554, 10.166, 11.912], [1.461, 1.271, 8.833], [9.196, 4.045, 5.592], [5.844, 2.893, 12.186], [6.723, 6.194, 9.895], [2.871, 9.199, 14.294], [6.15, 9.936, 8.404], [1.002, 10.329, 8.252], [7.132, 3.798, 11.904], [3.392, 6.002, 7.634], [3.493, 7.612, 7.911], [7.477, 4.722, 13.203], [0.441, 7.893, 5.958], [5.853, 1.203, 6.443], [0.282, 7.858, 7.599], [1.754, 5.787, 7.701], [6.083, 5.442, 6.9], [8.165, 6.913, 9.768], [5.064, 0.22, 10.505], [0.398, 6.431, 8.41], [9.341, 2.633, 6.381], [6.889, 4.716, 10.572], [2.844, 5.234, 11.202], [2.081, 8.043, 5.686], [0.166, 2.857, 7.283], [4.703, 9.292, 6.276], [2.995, 4.184, 9.953], [6.062, 10.117, 6.788], [10.09, 9.16, 5.376], [2.231, 7.051, 13.224], [6.029, 2.026, 8.903], [2.344, 8.656, 12.895], [9.2, 10.286, 6.152], [0.818, 9.521, 9.686], [1.492, 3.765, 9.461], [0.1, 9.664, 11.115], [9.614, 5.577, 7.814], [9.957, 0.6, 11.465], [4.265, 2.58, 12.117], [9.693, 2.424, 9.629], [6.267, 6.156, 8.343], [3.506, 3.592, 13.112], [4.55, 5.86, 6.433], [0.914, 9.296, 12.471], [10.116, 6.56, 5.446], [7.469, 5.895, 6.126], [5.995, 3.833, 6.904], [8.076, 2.392, 7.361], [6.27, 0.566, 9.547], [5.781, 9.284, 12.533], [9.087, 5.544, 6.237], [8.901, 1.614, 10.76], [3.85, 4.76, 8.604], [9.422, 8.544, 11.26], [4.938, 6.364, 16.294], [5.81, 7.084, 10.916], [9.424, 7.004, 10.738], [6.465, 2.39, 7.386], [8.339, 2.744, 11.738], [0.318, 6.661, 9.973], [8.421, 6.043, 13.252], [5.885, 4.092, 20.619], [5.185, 6.733, 18.246], [4.199, 0.096, 22.269], [7.691, 1.358, 23.848], [8.627, 9.396, 18.405], [9.769, 2.691, 18.763], [7.723, -0.108, 20.035], [5.937, 2.509, 24.276], [2.334, 4.148, 20.582], [4.554, 4.34, 16.193], [9.438, 3.943, 22.745], [3.383, 6.151, 18.953], [4.199, 5.345, 22.263], [9.444, 0.067, 24.222], [0.688, 0.101, 22.264], [4.193, 6.605, 23.845], [0.044, 10.244, 15.6], [4.935, 9.09, 15.84], [9.447, 7.758, 24.275], [7.695, 8.073, 22.461], [4.196, 8.072, 22.456], [5.942, 9.611, 20.628], [9.511, 3.944, 20.587], [4.192, 1.358, 23.848], [4.2, 2.295, 15.626], [4.088, 3.821, 19.647], [9.471, 9.504, 20.664], [3.645, 7.472, 15.086], [9.584, 1.067, 17.348], [0.689, 1.358, 23.846], [8.369, 1.633, 19.794], [0.688, 2.825, 22.455], [0.691, 6.608, 23.841], [2.547, 9.587, 20.353], [3.103, 5.308, 14.923], [0.726, -0.106, 20.211], [5.948, 0.067, 24.219], [4.191, 2.819, 22.453], [2.441, 5.316, 24.207], [9.444, 9.195, 22.748], [7.687, 5.351, 22.264], [2.44, 3.938, 22.742], [7.689, 2.824, 22.457], [0.683, 5.349, 22.261], [0.377, 4.362, 18.333], [0.759, 1.669, 19.538], [5.242, 4.614, 18.078], [8.453, 7.324, 18.197], [4.266, 8.574, 18.573], [2.442, 7.756, 24.273], [6.705, 7.971, 17.363], [4.398, -0.068, 19.627], [6.1, 0.065, 18.245], [5.942, 5.316, 24.221], [6.819, 6.558, 19.398], [5.942, 7.757, 24.278], [0.664, 5.309, 20.073], [5.947, 9.191, 22.75], [7.699, 0.1, 22.266], [2.376, 7.869, 18.506], [7.671, 4.919, 20.203], [5.94, 3.942, 22.747], [9.21, 6.237, 19.648], [9.439, 2.509, 24.275], [2.442, 0.066, 24.215], [7.693, 6.605, 23.849], [2.44, 2.507, 24.273], [9.354, 6.463, 14.445], [8.33, 5.784, 16.815], [0.694, 8.075, 22.451], [9.438, 5.317, 24.217], [2.445, 9.191, 22.748], [1.082, 4.623, 13.286], [4.295, 1.891, 19.713], [4.857, 6.98, 13.467], [0.596, 5.47, 15.877], [0.86, 9.571, 18.228], [7.548, 9.974, 15.78], [9.998, 9.678, 17.21], [9.488, 1.631, 14.226], [3.097, 3.433, 17.568], [1.365, 2.158, 15.738], [10.218, 1.564, 15.637], [2.935, 1.943, 16.671], [6.529, 3.86, 15.814], [7.847, 3.761, 18.409], [9.04, 9.008, 14.048], [9.792, 8.027, 16.73], [1.018, 7.193, 19.702], [7.429, 7.358, 12.998], [3.209, 0.629, 17.636], [6.257, 9.568, 16.751], [7.927, 4.151, 16.725], [2.212, 7.375, 16.596], [3.337, 9.114, 11.688], [2.562, 5.133, 13.038], [9.37, 3.292, 16.286]]}, "run_times": ["melt and quench of 2 cells with the learned potential PET-MAD, 64 runs (169 atoms): 2,301 to 7,429 s each on 4 vCPUs (AMD EPYC, Intel Xeon).", "r²SCAN relaxation, 128 runs (169 atoms): 111 to 795 s each on 16 vCPUs (AMD EPYC, Intel Xeon).", "HSE06 single point, 4 runs (169 atoms): 723 to 1,147 s each on 16 vCPUs (AMD EPYC, Intel Xeon)."]}